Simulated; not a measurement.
{"material": "Rh₂P on SiGe(110)", "family": "metallic compounds on silicon and germanium", "design": {"semiconductor": "SiGe", "face": "(110)", "contact": "Rh2P"}, "name": "Rh₂P on SiGe(110)", "semiconductor": "SiGe", "semiconductor_face": "(110)", "contact": "Rh2P", "contact_structure": "relaxed from COD 1539071", "contact_space_group": "Fm-3m", "spin": "none, so any magnetic order is left out", "terminating_element": null, "segregated_element": null, "method": "Periodic cells of alternating semiconductor and contact, each with two interfaces and its own orientation of the contact, which takes the strain. The learned potential PET-MAD chose each cell's endings and arrangement. Our DFT code then relaxed all but the semiconductor's middle in r²SCAN (PAW, 480 eV). A barrier joins r²SCAN's Fermi level to the bulk's HSE06 band edges through the electrostatic potential in that middle, with spin–orbit coupling in the valence edge. It and the interface energy are means of the cell's two interfaces. The interface energy is against the bulk semiconductor and the strained contact, whose strain energy is the learned potential's, at the chemical potentials given, which are in the middle of any range that is left free, and against the pure element for any added atoms. That with no reservoir has each cell at the potentials that favour it least, of those that the two crystals allow. A relaxation has settled once its forces are under 0.12 eV/Å and the next step promises under 0.03 eV, or once they are under 0.35 eV/Å and two steps have gained under 0.03 eV.", "check_against_measurements": {"summary": "This method failed its comparison with measurements on such contacts. Against published barriers of 12 compound contacts on Si and Ge, half of them sputtered nitrides and most with one reading, it was 0.30 eV off (root mean square). The difference between two contacts was 0.36 eV off, which is worse than the 0.26 eV of predicting none, and had the right sign in only 7 of 18 pairs that differ by 0.2 eV or more. Three of the nitrides, including the worst miss, had an amorphous layer at the interface, which the calculation lacks, but it fails without them too. SiGe and interface energies are unchecked. So these values are this method's, and aren't known to be a real contact's.", "properties": {}}, "notes": ["every interface is clean and at 0 K; the search lets the outer 3 to 4 Å of each crystal mix, which for a reactive metal can take up most or all of the contact, as that may be only 11 Å thick", "the search is short and can miss the lowest arrangement, and the barriers have no image lowering or band bending", "the k-mesh is shifted to leave out the zone's centre, so states at a band's very edge aren't sampled; a negative barrier means that the Fermi level lies in the band, and its size is rough", "VASP supplied the band edges' small steps from the k-mesh to the true extrema, and the spin–orbit shift", "SiGe is an ordered crystal, which stands for the alloy with equal parts"], "caution": "Some of these results are doubtful; see the notes after them.", "electron_barrier_eV": 0.78, "hole_barrier_eV": 0.25, "hse06_band_gap_eV": 1.03, "interface_energy_J_per_m2": 0.35, "interface_energy_with_no_reservoir_J_per_m2": 1.06, "values_are": "means over the cells", "cells_without_a_result": 0, "barrier_standard_error_eV": 0.12, "barrier_standard_error_is": "from the difference between a cell's two interfaces", "chemical_potentials_against_the_elements_eV": {"Si": 0.01, "Ge": 0.01, "Rh": -0.63, "P": -1.27}, "cells": [{"contact_face": "(110)", "contact_strains_percent": [0.7, 0.7], "area_angstrom2": 43.5, "formula": "Ge27P11Rh28Si28", "electron_barrier_eV": 0.71, "hole_barrier_eV": 0.33, "interface_energy_J_per_m2": 0.23, "rough_electron_barriers_at_the_semiconductors_upper_and_lower_faces_from_the_field_in_its_middle_eV": [0.94, 0.48], "k_mesh": [4, 4, 1], "largest_force_eV_per_angstrom": 0.104, "relaxation_settled": true, "thickest_mixed_layer_angstrom": 2.2, "contact_atoms": 39, "contact_atoms_over_3.6_angstrom_from_the_semiconductors": 23, "structure_from_the_learned_potential": {"lattice_angstrom": [[3.921, 5.545, 0.0], [-3.921, 5.545, 0.0], [2.005, 0.728, 38.818]], "species": ["P", "Rh", "Rh", "P", "Rh", "Rh", "Rh", "Ge", "Si", "Si", "Rh", "Rh", "Si", "Si", "Ge", "Ge", "Si", "Si", "Ge", "Ge", "Si", "Si", "Ge", "Ge", "Si", "Si", "Ge", "Ge", "Si", "Si", "Ge", "Ge", "Si", "Si", "Ge", "Ge", "Si", "Si", "Ge", "Ge", "Si", "Si", "Ge", "Ge", "Si", "Si", "Ge", "Ge", "Si", "Si", "Ge", "Ge", "Ge", "Ge", "Si", "Si", "Ge", "Si", "Si", "Ge", "Rh", "Si", "Ge", "Ge", "Rh", "Rh", "Rh", "Rh", "P", "Si", "P", "P", "Rh", "Rh", "Rh", "Rh", "P", "P", "Rh", "Rh", "Rh", "Rh", "P", "P", "Rh", "Rh", "Rh", "Rh", "P", "P", "Rh", "Rh", "Rh", "Rh"], "cartesian_positions_angstrom": [[-1.949, 3.095, -15.86], [0.024, 4.369, -15.72], [-0.002, 9.913, -15.719], [1.972, 3.015, -15.696], [0.112, 7.178, -15.694], [-0.09, 1.634, -15.693], [-1.948, 7.075, -13.864], [1.972, 7.028, -13.832], [-0.101, 5.685, -13.795], [-3.799, 5.685, -13.795], [-1.949, 4.229, -13.683], [1.969, 4.362, -13.618], [-1.949, 8.16, -11.878], [1.969, 8.279, -11.787], [0.04, 4.13, -11.758], [-0.019, 9.679, -11.757], [0.02, 11.092, -9.831], [-0.005, 5.545, -9.832], [-1.951, 6.938, -9.8], [1.968, 6.906, -9.801], [1.965, 8.322, -7.854], [-1.955, 8.323, -7.845], [0.006, 9.71, -7.856], [0.007, 4.164, -7.857], [-3.919, 5.546, -5.886], [0.002, 5.545, -5.887], [-1.957, 6.932, -5.884], [1.964, 6.933, -5.888], [-1.96, 8.317, -3.921], [-1.96, 2.772, -3.921], [0.0, 9.703, -3.921], [0.0, 4.158, -3.921], [0.0, 0.0, -1.96], [0.0, 5.545, -1.96], [-1.96, 6.931, -1.96], [1.96, 6.931, -1.96], [-1.96, 8.317, 0.0], [-1.96, 2.772, 0.0], [0.0, 9.703, 0.0], [0.0, 4.158, 0.0], [-3.921, 5.545, 1.96], [0.0, 5.545, 1.96], [-1.96, 6.931, 1.96], [1.96, 6.931, 1.96], [1.96, 2.772, 3.921], [-1.96, 2.772, 3.921], [0.0, 9.703, 3.921], [0.0, 4.158, 3.921], [-3.931, 5.557, 5.863], [0.004, 5.526, 5.906], [-1.954, 6.918, 5.874], [1.952, 6.94, 5.912], [-0.022, 9.716, 7.797], [0.028, 4.15, 7.886], [-1.948, 8.277, 7.847], [-1.972, 2.804, 7.885], [-1.94, 6.842, 9.78], [-0.031, 11.028, 9.81], [0.042, 5.392, 9.98], [1.697, 7.531, 10.164], [2.059, 5.399, 11.323], [0.318, 9.395, 11.502], [-0.923, 3.832, 11.597], [1.891, 2.842, 11.709], [0.048, 2.404, 13.363], [0.052, 7.936, 13.374], [0.065, 5.176, 13.397], [0.076, 10.731, 13.419], [2.029, 6.532, 13.426], [-1.887, 6.518, 13.521], [0.056, 3.768, 15.324], [0.062, 9.306, 15.331], [2.017, 7.915, 15.334], [2.018, 5.153, 15.366], [-1.897, 5.111, 15.402], [-1.912, 7.954, 15.407], [2.017, 6.539, 17.291], [-1.902, 6.534, 17.296], [0.065, 5.153, 17.294], [0.05, 10.694, 17.295], [0.068, 7.921, 17.288], [0.042, 2.374, 17.293], [0.057, 3.768, 19.195], [0.056, 9.308, 19.23], [2.001, 7.926, 19.233], [-1.889, 7.925, 19.226], [-1.907, 5.149, 19.226], [2.022, 5.149, 19.23], [2.034, 6.542, 21.164], [-1.923, 6.541, 21.163], [0.055, 5.188, 21.126], [0.057, 10.694, 21.168], [0.054, 7.924, 21.215], [0.058, 2.378, 21.11]]}, "structure_relaxed_in_r2scan": {"lattice_angstrom": [[3.921, 5.545, 0.0], [-3.921, 5.545, 0.0], [2.029, 0.695, 38.807]], "species": ["P", "Rh", "Rh", "P", "Rh", "Rh", "Rh", "Ge", "Si", "Si", "Rh", "Rh", "Si", "Si", "Ge", "Ge", "Si", "Si", "Ge", "Ge", "Si", "Si", "Ge", "Ge", "Si", "Si", "Ge", "Ge", "Si", "Si", "Ge", "Ge", "Si", "Si", "Ge", "Ge", "Si", "Si", "Ge", "Ge", "Si", "Si", "Ge", "Ge", "Si", "Si", "Ge", "Ge", "Si", "Si", "Ge", "Ge", "Ge", "Ge", "Si", "Si", "Ge", "Si", "Si", "Ge", "Rh", "Si", "Ge", "Ge", "Rh", "Rh", "Rh", "Rh", "P", "Si", "P", "P", "Rh", "Rh", "Rh", "Rh", "P", "P", "Rh", "Rh", "Rh", "Rh", "P", "P", "Rh", "Rh", "Rh", "Rh", "P", "P", "Rh", "Rh", "Rh", "Rh"], "cartesian_positions_angstrom": [[-1.955, 3.125, -15.853], [0.018, 4.375, -15.688], [-0.008, 9.917, -15.688], [1.964, 3.03, -15.662], [0.135, 7.177, -15.656], [-0.131, 1.632, -15.654], [-1.956, 7.068, -13.868], [1.962, 7.004, -13.795], [-0.131, 5.675, -13.772], [-3.78, 5.673, -13.775], [-1.956, 4.187, -13.678], [1.967, 4.397, -13.601], [-1.948, 8.125, -11.875], [1.97, 8.268, -11.745], [0.05, 4.091, -11.721], [-0.032, 9.638, -11.72], [0.02, 11.094, -9.81], [-0.012, 5.548, -9.812], [-1.956, 6.94, -9.788], [1.965, 6.902, -9.781], [1.964, 8.321, -7.848], [-1.957, 8.324, -7.844], [0.003, 9.709, -7.85], [0.004, 4.165, -7.851], [-3.917, 5.544, -5.884], [0.0, 5.545, -5.885], [-1.959, 6.94, -5.886], [1.962, 6.938, -5.885], [-1.96, 8.317, -3.921], [-1.96, 2.772, -3.921], [0.0, 9.703, -3.921], [0.0, 4.158, -3.921], [0.0, 0.0, -1.96], [0.0, 5.545, -1.96], [-1.96, 6.931, -1.96], [1.96, 6.931, -1.96], [-1.96, 8.317, 0.0], [-1.96, 2.772, 0.0], [0.0, 9.703, 0.0], [0.0, 4.158, 0.0], [-3.921, 5.545, 1.96], [0.0, 5.545, 1.96], [-1.96, 6.931, 1.96], [1.96, 6.931, 1.96], [1.96, 2.772, 3.921], [-1.96, 2.772, 3.921], [0.0, 9.703, 3.921], [0.0, 4.158, 3.921], [-3.935, 5.555, 5.848], [-0.006, 5.523, 5.896], [-1.964, 6.917, 5.863], [1.944, 6.926, 5.894], [-0.035, 9.706, 7.768], [0.01, 4.141, 7.87], [-1.96, 8.269, 7.826], [-1.988, 2.789, 7.85], [-1.961, 6.849, 9.764], [-0.043, 11.001, 9.778], [0.0, 5.358, 9.959], [1.609, 7.45, 10.11], [2.057, 5.396, 11.318], [0.336, 9.385, 11.478], [-1.07, 3.966, 11.72], [1.881, 2.862, 11.699], [0.042, 2.433, 13.335], [0.069, 7.962, 13.356], [0.103, 5.221, 13.443], [0.091, 10.738, 13.397], [2.051, 6.542, 13.439], [-1.873, 6.526, 13.52], [0.076, 3.778, 15.33], [0.078, 9.319, 15.346], [2.032, 7.924, 15.332], [2.062, 5.159, 15.376], [-1.885, 5.131, 15.41], [-1.9, 7.952, 15.392], [2.035, 6.542, 17.298], [-1.888, 6.54, 17.301], [0.091, 5.156, 17.301], [0.067, 10.696, 17.319], [0.084, 7.927, 17.286], [0.058, 2.382, 17.297], [0.073, 3.769, 19.204], [0.073, 9.315, 19.252], [2.008, 7.924, 19.242], [-1.863, 7.926, 19.232], [-1.883, 5.148, 19.234], [2.034, 5.151, 19.246], [2.047, 6.539, 21.17], [-1.902, 6.538, 21.163], [0.071, 5.191, 21.147], [0.076, 10.711, 21.185], [0.069, 7.933, 21.254], [0.074, 2.386, 21.116]]}}, {"contact_face": "(110)", "contact_strains_percent": [0.7, 0.7], "area_angstrom2": 65.2, "formula": "Ge41P16Rh41Si42", "electron_barrier_eV": 0.86, "hole_barrier_eV": 0.17, "interface_energy_J_per_m2": 0.47, "rough_electron_barriers_at_the_semiconductors_upper_and_lower_faces_from_the_field_in_its_middle_eV": [0.94, 0.78], "k_mesh": [4, 4, 1], "largest_force_eV_per_angstrom": 0.055, "relaxation_settled": true, "thickest_mixed_layer_angstrom": 1.6, "contact_atoms": 57, "contact_atoms_over_3.6_angstrom_from_the_semiconductors": 32, "structure_from_the_learned_potential": {"lattice_angstrom": [[3.921, 5.545, 0.0], [-7.841, 5.545, 0.0], [-2.849, 4.053, 39.147]], "species": ["Rh", "Rh", "P", "Rh", "P", "P", "Rh", "Rh", "Rh", "Si", "Si", "Si", "Rh", "Rh", "Rh", "Rh", "Rh", "Ge", "Ge", "Ge", "Si", "Si", "Ge", "Ge", "Ge", "Si", "Si", "Ge", "Ge", "Si", "Si", "Si", "Si", "Ge", "Ge", "Ge", "Si", "Si", "Si", "Ge", "Ge", "Ge", "Si", "Si", "Si", "Ge", "Ge", "Ge", "Si", "Si", "Si", "Ge", "Ge", "Ge", "Si", "Si", "Si", "Ge", "Ge", "Ge", "Si", "Si", "Si", "Ge", "Ge", "Ge", "Si", "Si", "Si", "Ge", "Ge", "Ge", "Ge", "Ge", "Ge", "Si", "Si", "Si", "Si", "Si", "Si", "Ge", "Ge", "Ge", "Ge", "Ge", "Ge", "Si", "Si", "Si", "Ge", "Si", "Rh", "Ge", "Ge", "Si", "Rh", "Rh", "Rh", "Rh", "Rh", "Si", "Si", "P", "Rh", "Rh", "Rh", "P", "Rh", "P", "Rh", "Rh", "P", "P", "P", "P", "Rh", "Rh", "Rh", "Rh", "Rh", "Rh", "P", "P", "P", "Rh", "Rh", "Rh", "Rh", "Rh", "Rh", "P", "P", "P", "Rh", "Rh", "Rh", "Rh", "Rh", "Rh"], "cartesian_positions_angstrom": [[2.099, 4.427, -13.992], [-4.411, 6.237, -14.023], [-5.044, 3.95, -14.002], [-3.089, 2.464, -13.987], [1.515, 2.057, -14.028], [0.16, 5.754, -13.983], [-0.428, 3.363, -13.93], [-6.985, 5.328, -13.937], [-1.784, 7.208, -13.882], [-4.385, 10.274, -12.105], [-1.802, 2.936, -12.047], [-3.27, 6.715, -12.064], [-1.139, 5.282, -12.02], [-5.185, 8.1, -12.014], [-3.712, 4.332, -12.021], [1.355, 6.247, -11.74], [0.098, 1.386, -11.482], [-0.924, 7.845, -11.479], [0.659, 3.755, -11.228], [-5.739, 6.905, -9.932], [-3.935, 5.296, -9.894], [0.101, 5.633, -9.749], [2.733, 6.39, -9.485], [-2.039, 6.825, -9.507], [-4.081, 9.915, -7.96], [-5.835, 8.265, -7.897], [-1.848, 2.637, -7.89], [0.062, 4.11, -7.846], [-3.857, 4.033, -7.864], [-2.073, 8.482, -7.808], [-3.897, 5.501, -5.92], [-7.85, 5.545, -5.874], [-0.003, 5.557, -5.904], [-1.988, 6.968, -5.902], [-5.859, 6.912, -5.901], [1.974, 6.934, -5.852], [-1.96, 8.317, -3.921], [-5.881, 8.317, -3.921], [-1.96, 2.772, -3.921], [-3.921, 4.158, -3.921], [-3.921, 9.703, -3.921], [0.0, 4.158, -3.921], [-3.921, 5.545, -1.96], [0.0, 0.0, -1.96], [0.0, 5.545, -1.96], [-1.96, 6.931, -1.96], [-5.881, 6.931, -1.96], [1.96, 6.931, -1.96], [-1.96, 8.317, 0.0], [-5.881, 8.317, 0.0], [-1.96, 2.772, 0.0], [-3.921, 4.158, 0.0], [-3.921, 9.703, 0.0], [0.0, 4.158, 0.0], [-3.921, 5.545, 1.96], [-7.841, 5.545, 1.96], [0.0, 5.545, 1.96], [-1.96, 6.931, 1.96], [-5.881, 6.931, 1.96], [1.96, 6.931, 1.96], [-1.96, 8.317, 3.921], [1.96, 2.772, 3.921], [-1.96, 2.772, 3.921], [-3.921, 4.158, 3.921], [-3.921, 9.703, 3.921], [0.0, 4.158, 3.921], [-3.925, 5.556, 5.861], [-7.839, 5.542, 5.884], [-0.008, 5.539, 5.891], [-1.96, 6.939, 5.906], [-5.885, 6.943, 5.895], [1.958, 6.924, 5.885], [-3.922, 4.16, 7.799], [-3.914, 9.706, 7.85], [-0.017, 4.154, 7.859], [-5.884, 8.322, 7.874], [-1.973, 2.755, 7.856], [-1.961, 8.31, 7.9], [-3.935, 5.563, 9.731], [-3.895, 11.087, 9.81], [-0.038, 5.542, 9.828], [1.953, 6.872, 9.804], [-5.883, 6.975, 9.864], [-1.978, 6.944, 9.913], [-3.894, 4.052, 11.556], [-0.034, 4.094, 11.726], [-3.921, 9.75, 11.794], [-1.949, 2.668, 11.781], [-5.866, 8.3, 11.921], [-1.969, 8.338, 11.941], [-4.094, 5.642, 13.355], [-7.581, 5.514, 13.82], [-5.892, 7.134, 13.942], [-1.666, 1.603, 13.983], [-0.592, 4.765, 14.032], [-1.718, 7.968, 14.336], [-2.537, 5.745, 15.307], [0.059, 2.83, 15.398], [0.184, 6.655, 15.389], [-3.886, 9.265, 15.38], [-5.251, 4.709, 15.389], [1.792, 4.669, 15.502], [-3.29, 3.412, 15.549], [-4.495, 7.039, 15.686], [3.182, 5.667, 17.344], [-5.97, 6.609, 17.381], [-1.977, 3.823, 17.422], [-2.718, 9.842, 17.4], [-0.718, 8.432, 17.438], [-1.3, 6.125, 17.458], [0.575, 4.707, 17.477], [-3.275, 7.487, 17.499], [-0.077, 2.404, 17.596], [1.917, 5.197, 19.351], [-3.336, 3.363, 19.356], [-4.638, 7.032, 19.382], [-3.99, 9.363, 19.354], [-1.384, 1.942, 19.402], [-2.669, 5.644, 19.388], [-5.302, 4.752, 19.341], [1.265, 2.874, 19.408], [-0.044, 6.587, 19.38], [-1.36, 6.125, 21.296], [-2.669, 9.821, 21.295], [-0.058, 2.422, 21.336], [0.6, 4.734, 21.312], [-0.715, 8.44, 21.284], [-5.941, 6.576, 21.309], [3.216, 5.646, 21.317], [-2.012, 3.801, 21.311], [-3.33, 7.521, 21.299], [-4.629, 7.024, 23.249], [1.907, 5.202, 23.238], [-3.322, 3.371, 23.248], [-2.676, 5.662, 23.213], [-3.989, 9.343, 23.273], [-1.374, 1.957, 23.258], [-0.055, 6.611, 23.218], [-5.284, 4.73, 23.208], [1.262, 2.872, 23.244]]}, "structure_relaxed_in_r2scan": {"lattice_angstrom": [[3.921, 5.545, 0.0], [-7.841, 5.545, 0.0], [-2.874, 4.124, 39.148]], "species": ["Rh", "Rh", "P", "Rh", "P", "P", "Rh", "Rh", "Rh", "Si", "Si", "Si", "Rh", "Rh", "Rh", "Rh", "Rh", "Ge", "Ge", "Ge", "Si", "Si", "Ge", "Ge", "Ge", "Si", "Si", "Ge", "Ge", "Si", "Si", "Si", "Si", "Ge", "Ge", "Ge", "Si", "Si", "Si", "Ge", "Ge", "Ge", "Si", "Si", "Si", "Ge", "Ge", "Ge", "Si", "Si", "Si", "Ge", "Ge", "Ge", "Si", "Si", "Si", "Ge", "Ge", "Ge", "Si", "Si", "Si", "Ge", "Ge", "Ge", "Si", "Si", "Si", "Ge", "Ge", "Ge", "Ge", "Ge", "Ge", "Si", "Si", "Si", "Si", "Si", "Si", "Ge", "Ge", "Ge", "Ge", "Ge", "Ge", "Si", "Si", "Si", "Ge", "Si", "Rh", "Ge", "Ge", "Si", "Rh", "Rh", "Rh", "Rh", "Rh", "Si", "Si", "P", "Rh", "Rh", "Rh", "P", "Rh", "P", "Rh", "Rh", "P", "P", "P", "P", "Rh", "Rh", "Rh", "Rh", "Rh", "Rh", "P", "P", "P", "Rh", "Rh", "Rh", "Rh", "Rh", "Rh", "P", "P", "P", "Rh", "Rh", "Rh", "Rh", "Rh", "Rh"], "cartesian_positions_angstrom": [[2.106, 4.401, -13.953], [-4.39, 6.172, -14.006], [-5.033, 3.886, -13.995], [-3.074, 2.376, -13.955], [1.525, 1.983, -13.992], [0.157, 5.682, -14.01], [-0.396, 3.281, -13.919], [-6.954, 5.264, -13.916], [-1.765, 7.156, -13.879], [-4.364, 10.242, -12.082], [-1.782, 2.913, -12.051], [-3.226, 6.647, -12.056], [-1.072, 5.237, -12.038], [-5.127, 8.051, -12.014], [-3.704, 4.284, -12.001], [1.394, 6.241, -11.585], [0.155, 1.382, -11.587], [-0.928, 7.777, -11.424], [0.745, 3.745, -11.246], [-5.78, 6.918, -9.914], [-3.985, 5.285, -9.882], [-0.062, 5.624, -9.783], [2.845, 6.409, -9.51], [-2.154, 6.875, -9.458], [-4.113, 9.946, -7.943], [-5.865, 8.288, -7.892], [-1.84, 2.609, -7.885], [0.029, 4.132, -7.843], [-3.856, 4.01, -7.871], [-2.098, 8.517, -7.771], [-3.91, 5.491, -5.924], [-7.86, 5.556, -5.858], [-0.018, 5.572, -5.896], [-2.013, 6.971, -5.891], [-5.868, 6.916, -5.903], [1.965, 6.933, -5.839], [-1.96, 8.317, -3.921], [-5.881, 8.317, -3.921], [-1.96, 2.772, -3.921], [-3.921, 4.158, -3.921], [-3.921, 9.703, -3.921], [0.0, 4.158, -3.921], [-3.921, 5.545, -1.96], [0.0, 0.0, -1.96], [0.0, 5.545, -1.96], [-1.96, 6.931, -1.96], [-5.881, 6.931, -1.96], [1.96, 6.931, -1.96], [-1.96, 8.317, 0.0], [-5.881, 8.317, 0.0], [-1.96, 2.772, 0.0], [-3.921, 4.158, 0.0], [-3.921, 9.703, 0.0], [0.0, 4.158, 0.0], [-3.921, 5.545, 1.96], [-7.841, 5.545, 1.96], [0.0, 5.545, 1.96], [-1.96, 6.931, 1.96], [-5.881, 6.931, 1.96], [1.96, 6.931, 1.96], [-1.96, 8.317, 3.921], [1.96, 2.772, 3.921], [-1.96, 2.772, 3.921], [-3.921, 4.158, 3.921], [-3.921, 9.703, 3.921], [0.0, 4.158, 3.921], [-3.915, 5.551, 5.857], [-7.828, 5.541, 5.878], [0.002, 5.537, 5.882], [-1.95, 6.936, 5.901], [-5.874, 6.941, 5.89], [1.967, 6.922, 5.879], [-3.905, 4.154, 7.788], [-3.896, 9.701, 7.836], [0.0, 4.144, 7.84], [-5.866, 8.322, 7.861], [-1.956, 2.75, 7.844], [-1.944, 8.31, 7.885], [-3.907, 5.558, 9.708], [-3.875, 11.084, 9.786], [-0.012, 5.527, 9.796], [1.971, 6.862, 9.779], [-5.861, 6.965, 9.842], [-1.946, 6.929, 9.884], [-3.86, 4.064, 11.547], [0.001, 4.084, 11.709], [-3.882, 9.727, 11.764], [-1.921, 2.664, 11.744], [-5.821, 8.278, 11.885], [-1.927, 8.322, 11.906], [-4.129, 5.669, 13.339], [-7.63, 5.478, 13.801], [-5.97, 7.164, 13.942], [-1.65, 1.598, 13.933], [-0.601, 4.806, 14.02], [-1.707, 7.969, 14.301], [-2.555, 5.783, 15.308], [0.034, 2.883, 15.396], [0.194, 6.689, 15.39], [-3.896, 9.264, 15.416], [-5.274, 4.729, 15.359], [1.801, 4.732, 15.505], [-3.323, 3.446, 15.54], [-4.552, 7.046, 15.69], [3.16, 5.685, 17.353], [-5.999, 6.601, 17.389], [-1.992, 3.828, 17.405], [-2.735, 9.84, 17.423], [-0.744, 8.441, 17.428], [-1.321, 6.134, 17.445], [0.56, 4.724, 17.476], [-3.314, 7.483, 17.497], [-0.083, 2.413, 17.596], [1.893, 5.206, 19.367], [-3.349, 3.365, 19.353], [-4.657, 7.033, 19.393], [-4.017, 9.371, 19.358], [-1.398, 1.952, 19.394], [-2.679, 5.637, 19.387], [-5.312, 4.755, 19.353], [1.245, 2.877, 19.412], [-0.063, 6.599, 19.376], [-1.371, 6.131, 21.306], [-2.686, 9.819, 21.294], [-0.07, 2.424, 21.349], [0.586, 4.744, 21.328], [-0.72, 8.442, 21.295], [-5.954, 6.577, 21.324], [3.204, 5.658, 21.326], [-2.018, 3.804, 21.318], [-3.338, 7.524, 21.3], [-4.638, 7.021, 23.259], [1.897, 5.209, 23.245], [-3.328, 3.37, 23.259], [-2.686, 5.655, 23.222], [-4.0, 9.334, 23.28], [-1.388, 1.962, 23.276], [-0.081, 6.629, 23.253], [-5.293, 4.735, 23.216], [1.251, 2.871, 23.27]]}}], "notes_on_the_results": {"notes": ["at hole barriers under 0.13 eV the Fermi level is inside r²SCAN's own valence band, whose holes may hold the barrier up", "in all of its cells the two crystals have mixed, so the interface isn't abrupt: the barrier there is that of the mixed layer found, and not of the contact's own crystal and face, and the interface energy includes the heat of that reaction, as far as this thin cell and short search let it go", "the search could add or remove atoms at the chemical potentials given, as if from a reservoir, and the interface energy includes what that gained; had the two crystals been their only source, with pure elements left over, the same cells would give 1.06 J/m², or less if those elements reacted in turn"]}, "run_times": ["structure search with the learned potential PET-MAD, 4 runs (94 to 193 atoms): 346 to 866 s each on 16 vCPUs (AMD EPYC, Intel Xeon).", "r²SCAN relaxation in our DFT code, 2 runs (94 to 140 atoms): 198 to 320 s each on 16 vCPUs (Intel Xeon).", "r²SCAN single point in our DFT code (94 atoms): 212 s on 16 vCPUs (AMD EPYC).", "r²SCAN single point in our DFT code (140 atoms): 186 s on 16 vCPUs (AMD EPYC)."]}